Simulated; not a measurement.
{"formula": "DyIrSi3", "space_group": "I4mm", "property": "Seebeck coefficient against doping and temperature", "of": {"carriers": "electrons"}, "method": {"name": "Boltzmann equation at a constant relaxation time, on r²SCAN's bands with spin–orbit coupling", "program": "VASP 6.6.1 and BoltzTraP2 26.3.1", "known_error": "In our tests on six undoped semimetals at 300 K, it had the wrong sign in four, and missed the measured coefficients by 9 to 177 μV/K. In later tests with our DFT code on ScAs and WSi₂, whose bands overlap by over 1 eV, it had the right signs, and missed their small coefficients by up to 7 μV/K. Our only test on a doped crystal whose bands overlap by over 0.1 eV in r²SCAN was Cu₃SbSe₄, which is really a semiconductor, and there it missed measured coefficients by up to 340 μV/K."}, "notes": ["The bands are VASP's, with its own PAW files, since our DFT code can't give spin–orbit coupling with the PAW files that we made to hold 4f in the core. So their gap without the coupling can differ from the ground state's.", "Each mass is that of one parabolic band with as many electrons and the same conductivity or Seebeck coefficient. Those are of the electrons alone, and count the undoped crystal's own among them.", "The values without an axis are for grains of all orientations side by side.", "While one sign of carrier conducts, the coefficient depends on how the relaxation time changes with energy, and not on its length. The second set of values has scattering in proportion to the density of states, which in doped crystals missed measurements by more, nearly always falling short, and sometimes had the wrong sign. Among undoped semimetals it had the measured sign in CoSi, NbP, NbAs, TaAs and ScAs, but on r²SCAN's bands not in Fe₂VAl.", "Doping only moves the Fermi level in the static crystal's bands, which is crude at 10²¹ per cm³. Phonon drag and polarons are left out, and whether the crystal can be so doped or so heated isn't calculated.", "The remaining notes are on the crystal's structure and ground state.", "A real form can lie above another if it is made at high pressure or temperature. DFT can also misrank two forms, as r²SCAN puts rutile above anatase, and hcp Co above bcc.", "Dy is calculated as trivalent, with its 4f electrons held in the core, so their moment and levels are left out. Its PAW file is pslibrary's, regenerated with an added f projector that was set by agreement with VASP.", "The ground state's values with spin–orbit coupling are our DFT code's without it, plus the changes that VASP finds in r²SCAN, since our DFT code can't add it with our PAW files that hold 4f electrons in the core."], "caution": "Some of these results are doubtful; see the notes after them.", "values": {"net_doping_per_cm3": [1e+18, 1e+19, 1e+20, 1e+21], "seebeck_coefficient_microvolt_per_K": {"300 K": [2, 2, 2, 0], "600 K": [3, 3, 3, 2], "900 K": [5, 5, 4, 3]}, "seebeck_coefficient_with_scattering_by_density_of_states_microvolt_per_K": {"300 K": [7, 7, 6, 4], "600 K": [11, 11, 11, 11], "900 K": [14, 14, 14, 15]}, "seebeck_coefficient_by_axis_microvolt_per_K": {"a": {"300 K": [2, 2, 1, -1], "600 K": [2, 2, 1, -1], "900 K": [1, 1, 1, -1]}, "c": {"300 K": [4, 4, 4, 4], "600 K": [7, 7, 7, 8], "900 K": [12, 12, 12, 13]}}, "conductivity_over_relaxation_time_1e18_per_ohm_m_s": {"300 K": [340, 340, 340, 340], "600 K": [340, 340, 340, 340], "900 K": [340, 340, 340, 340]}, "conductivity_over_relaxation_time_by_axis_1e18_per_ohm_m_s": {"a": {"300 K": [340, 340, 340, 340], "600 K": [340, 340, 340, 340], "900 K": [350, 350, 350, 350]}, "c": {"300 K": [340, 340, 340, 330], "600 K": [340, 340, 340, 330], "900 K": [340, 340, 340, 320]}}, "undoped_seebeck_coefficient_microvolt_per_K": {"300 K": 2, "600 K": 3, "900 K": 5}, "undoped_seebeck_coefficient_with_scattering_by_density_of_states_microvolt_per_K": {"300 K": 7, "600 K": 11, "900 K": 14}, "undoped_seebeck_coefficient_by_axis_microvolt_per_K": {"a": {"300 K": 2, "600 K": 2, "900 K": 1}, "c": {"300 K": 4, "600 K": 7, "900 K": 12}}, "undoped_conductivity_over_relaxation_time_1e18_per_ohm_m_s": {"300 K": 340, "600 K": 340, "900 K": 340}, "undoped_conductivity_over_relaxation_time_by_axis_1e18_per_ohm_m_s": {"a": {"300 K": 340, "600 K": 340, "900 K": 350}, "c": {"300 K": 340, "600 K": 340, "900 K": 340}}, "undoped_carriers_of_each_sign_per_cm3": {"300 K": 3.4e+21, "600 K": 3.4e+21, "900 K": 3.5e+21}, "fermi_level_above_the_conduction_band_bottom_eV": {"300 K": [1.27, 1.27, 1.28, 1.34], "600 K": [1.27, 1.27, 1.28, 1.34], "900 K": [1.27, 1.27, 1.28, 1.34]}, "conductivity_mass_in_electron_masses": {"300 K": [0.49, 0.49, 0.49, 0.53], "600 K": [0.49, 0.49, 0.5, 0.53], "900 K": [0.5, 0.5, 0.5, 0.54]}, "seebeck_mass_in_electron_masses": {"300 K": [0.67, 0.67, 0.67, 0.71], "600 K": [0.67, 0.67, 0.67, 0.7], "900 K": [0.67, 0.67, 0.67, 0.69]}, "overlap_of_these_bands_eV": 1.95}, "structure": {"cell": {"a": 4.166, "c": 9.775}, "sites": [["Dy", "2a", 0, 0, 0], ["Ir", "2a", 0, 0, 0.3449], ["Si", "2a", 0, 0, 0.5822], ["Si", "4b", 0, 0.5, 0.2323]], "relaxed_in": "r²SCAN", "starting_structure": "a calculated one from the Materials Project"}, "ground_state": {"method": "r²SCAN", "program": "our DFT code", "energy_above_hull_meV_per_atom": 25, "magnetic_order_without_4f_moments": "none"}, "notes_on_the_results": {"notes": ["The undoped crystal's own electrons and holes change the coefficient by 10 μV/K or more up to 10²¹ per cm³ at 300 K, up to 10²¹ at 600 K and up to 10²¹ at 900 K, and the second set's often at heavier doping and lower temperature too. Those values, of which some even have their sign reversed, hang on the overlap, and on giving electrons and holes the same relaxation time. In our DFT code and without spin–orbit coupling, HSE06 gives these bands no gap.", "The bands have an overlap of 1.95 eV, against an overlap of 1.90 eV without spin–orbit coupling. A narrow gap or an overlap can change much with the method, and these results with it. The 4f electrons of Dy are held in the core. That leaves out their moments, which would scatter the carriers, and their levels, which may lie in the gap and trap them.", "Within 0.3 eV of their bottom, the conduction bands have minima at a point near k = (0.27, 0, 0) (4 valleys, in one spin–orbit branch). Here k is in the reciprocal axes of the conventional cell. Valleys with a barrier of under 15 meV between them count as one. Where the coupling parts the spins, a valley that is named for a point may lie beside it.", "BoltzTraP2 interpolated the bands from 821 k-points that symmetry leaves distinct, and misses further points in and around the overlap by about 4 meV.", "If the real crystal has a gap, even HSE06 may leave it too narrow or closed, since the structure was relaxed without one, which can move the bonds that set it.", "The undoped values hang on the overlap, and the coefficient above all on the assumption that electrons and holes have the same relaxation time.", "No doping that was calculated gives the coefficient the carriers' own sign, so they have no power factor.", "The remaining notes are on the crystal's structure and ground state.", "The crystal lies 25 meV per atom above another structure of this formula, one from our own calculations in space group P-6m2."]}, "run_times": {"this_property": ["VASP, r²SCAN single point, 2 runs (5 atoms): 32 s (75 k-points, light settings) and 1.9 min (512 k-points) on 4 vCPUs (AMD EPYC).", "VASP, r²SCAN single point with band energies (5 atoms, 512 k-points, bands at 153 k-points): 3.2 min on 4 vCPUs (AMD EPYC).", "VASP, r²SCAN+SOC single point with band energies, 4 runs (5 atoms, 600 k-points): from 9.2 min (bands at 60 k-points) to 14 min (bands at 273 k-points) on 16 vCPUs, summing to 49 min.", "BoltzTraP2, band interpolation and Boltzmann transport (5 atoms, 12 bands, 821 irreducible k-points): 54 s on 4 vCPUs (AMD EPYC).", "BoltzTraP2, band interpolation and search for valleys (5 atoms, 12 bands, 821 irreducible k-points): 47 s on 4 vCPUs (AMD EPYC).", "Together these used 14 vCPU-hours."]}}